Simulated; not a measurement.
{"formula": "TmAl3", "space_group": "Pm-3m", "property": "shifts of the vibrations at Γ with pressure", "method": {"name": "harmonic modes at Γ, from force constants by perturbation theory in r²SCAN, in cells with 2% less and more volume, with the shape and atoms relaxed", "program": "Our DFT code, with our own scripts for the modes and their slopes", "known_error": "In our only test on a metal, Sb, the slope was nearly twice the measured one, while in 14 insulators without moments, half of 62 measured slopes, all under 10 cm⁻¹ per GPa, were met within 0.4."}, "notes": ["A Grüneisen parameter is −d ln ν/d ln V, and a slope is that times the frequency over the bulk modulus, both at zero pressure and 0 K.", "In our tests on 20 non-magnetic metals in r²SCAN, 1.5 times the k-points along each axis changed the highest line's Grüneisen parameter by 3% or less in 18, and by 10 and 14% in the other two.", "In our tests, two codes' Grüneisen parameters differed by up to 0.15 for lines above 170 cm⁻¹, and mostly by up to 0.4 for those from 90 to 150, and none under 90 was compared.", "The k-points can move a metal's low modes far: in our tests a denser mesh raised one by half in one metal, and made a large imaginary one real in another.", "Our tests of these vibrations against measurement had no crystal with a partly filled 4f shell in the core.", "The remaining notes are on the crystal's structure and ground state.", "Tm is calculated as trivalent, with its 4f electrons held in the core, so their moment and levels are left out. Its PAW file is pslibrary's, regenerated with an added f projector that was set by agreement with VASP."], "caution": "Some of these results are doubtful; see the notes after them.", "values": {"highest_mode_slope_cm-1_per_GPa": 5.6, "highest_mode_gruneisen_parameter": 1.68, "least_gruneisen_parameter_of_modes_from_50_cm-1": 1.49, "modes": [{"frequency_cm-1": 186, "symmetry": "T1u", "allowed_in": "infrared", "gruneisen_parameter": 1.83, "slope_cm-1_per_GPa": 3.9, "kinetic_energy_and_motion": "Al 82%, Tm 18%"}, {"frequency_cm-1": 262, "symmetry": "T2u", "allowed_in": "neither Raman nor infrared", "gruneisen_parameter": 1.49, "slope_cm-1_per_GPa": 4.5, "kinetic_energy_and_motion": "Al 100%"}, {"frequency_cm-1": 290, "symmetry": "T1u", "allowed_in": "infrared", "gruneisen_parameter": 1.68, "slope_cm-1_per_GPa": 5.6, "kinetic_energy_and_motion": "Al 85%"}], "bulk_modulus_GPa": 87}, "structure": {"cell": {"a": 4.195}, "sites": [["Tm", "1a", 0, 0, 0], ["Al", "3c", 0, 0.5, 0.5]], "relaxed_in": "r²SCAN", "starting_structure": "a calculated one from the Materials Project"}, "ground_state": {"method": "r²SCAN", "program": "our DFT code", "energy_above_hull_meV_per_atom": 0, "magnetic_order_without_4f_moments": "none"}, "notes_on_the_results": {"notes": ["If it's really a metal, free electrons largely hide the infrared lines.", "A separate calculation of its harmonic spectrum, by frozen waves, found no imaginary mode at its own wavevectors."]}, "run_times": {"this_property": ["Our DFT code, r²SCAN relaxation in a fixed cell, 3 runs (4 atoms, 2,916 k-points, 1 step): 11 to 12 s each on 4 vCPUs (Intel Xeon), summing to 35 s.", "Our DFT code, r²SCAN DFPT Γ-point phonons with their ground state, 3 runs (4 atoms, 2,916 k-points): 53 to 62 s each on 16 vCPUs (Intel Xeon), summing to 2.9 min.", "Together these used 49 vCPU-minutes."]}}